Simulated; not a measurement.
{"formula": "WFe5", "space_group": "F-43m", "property": "optical response and colour of a metal", "method": {"name": "r²SCAN", "program": "dft", "known_error": "In our tests on 21 metals, its reflectance near 633 nm missed the measured one by 4 percentage points in the median, but by 19 to 28 in copper, TiN and AuAl₂, and in an earlier test by 38 in VN."}, "notes": ["The spectrum is that of independent particles, without local fields or spin–orbit coupling. The free electrons' damping isn't calculated, but taken as 0.1 eV. The transitions between bands are smeared by 0.1 eV, and their lifetimes, which would smooth peaks and dips, are left out.", "A reflectance is a flat surface's at normal incidence, and the colour is that of its mirror reflection in daylight. They and ε are means over polarisations. The film is free-standing and has that mean ε, and the sunlight is AM1.5G. The sphere is far smaller than the wavelength, and a value for a range is a mean over photon energy.", "These are the figures of the magnetic order that is given, and can change much with that order. The plasma energy and colour can be far off if the moments are false.", "The lowest plasmon is taken as the first energy at which ε₁ rises through zero with an ε₂ under 2, or under 5 if that zero is sharp. The strongest peak of energy loss can lie far higher. Over 8 eV ε₁ often grazes zero, so the plasmon can be many eV wide, and another zero could have counted. Its energy hasn't been tested against measurement.", "The remaining notes are on the crystal's structure and ground state.", "r²SCAN puts the magnetic metals Cr, Fe and Co too low in energy beside many of their compounds, so one that has been made can seem unstable, most of all where that element is among its competing phases.", "The magnetic orders were compared without spin–orbit coupling, which is strong on W, and can change which is lowest.", "r²SCAN can give a metal moments that are too large, or that the real one lacks, and can choose the wrong order."], "caution": "The crystal's structure or ground state is in some doubt; see the notes after the results.", "structure": {"cell": {"a": 6.675}, "sites": [["W", "4a", 0, 0, 0], ["Fe", "4c", 0.25, 0.25, 0.25], ["Fe", "16e", 0.6249, 0.6249, 0.6249]], "relaxed_in": "r²SCAN", "starting_structure": "a calculated one from the Alexandria database"}, "values": {"unscreened_plasma_energy_of_free_electrons_eV": 3.39, "lowest_plasmon_eV": 9.56, "interband_onset_eV": null, "reflectance_percent": {"450 nm": 53, "550 nm": 59, "633 nm": 62, "650 nm": 62}, "permittivity_at_633_nm": {"ε1": -1.2, "ε2": 32}, "interband_ε2": {"0.5 eV": 85, "0.75 eV": 54, "1 eV": 47, "1.25 eV": 28, "1.5 eV": 33, "2 eV": 31, "3 eV": 22, "5 eV": 10}, "plasmonic_quality_−ε1/ε2_at_633_nm": 0.04, "colour_CIELAB": {"L*": 81, "a*": 1, "b*": 5, "C*": 5}, "sunlight_absorbed_by_an_opaque_piece_percent": 40, "daylight_through_a_10_nm_film_percent": 17, "absorption_of_a_small_sphere_in_water_um2_per_um3": {"400 to 700 nm": 11, "700 to 1350 nm": 3.9}, "mean_interband_ε2_from_800_to_2500_nm": 46}, "ground_state": {"method": "r²SCAN", "program": "dft", "energy_above_hull_meV_per_atom": 171, "magnetic_order": "ferrimagnetic"}, "notes_on_the_results": {"notes": ["The mean ε₁ first rises through zero at 0.80 eV, but with an ε₂ of 55 that is too damped to count as a plasmon. The lowest zero that is sharp, or has little loss, is the plasmon at 9.56 eV.", "Up to 8 eV, the mean ε₂ of the transitions between bands has a local peak of 35 at 1.7 eV. It is already over 1 at 0.3 eV, the lowest energy that is looked at, so no onset is given. A clear window, in which it stays under 1 just above the plasmon, is looked for only where the plasmon lies under 5 eV.", "The absorption of a small sphere of it in water has no strong, clear peak between 0.5 and 5 eV, but rises to 44 μm² per μm³ by 5 eV. The sphere's plasmon needs ε₁ near −3.5 and a small ε₂.", "The remaining notes are on the crystal's structure and ground state.", "Another structure of this formula, one from Alexandria in space group P4/mmm, lies 98 meV per atom below the crystal."]}, "run_times": {"this_property": ["r²SCAN single point with independent-particle optics (6 atoms, 11×11×11 k-mesh, 110 bands, k·p interpolation between the k-points, spin-polarised): 2.4 min on 4 vCPUs (Intel Xeon)."]}}